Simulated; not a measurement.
{"formula": "C2H4CdN8O2", "space_group": "P-1", "property": "spin–orbit splittings at the band edges", "method": {"name": "r²SCAN with spin–orbit coupling", "program": "dft", "known_error": "In our tests on 11 semiconductors with no atom heavier than tellurium, r²SCAN's split-off energies were typically 5% under the measured ones (in Carrier and Wei, arXiv:cond-mat/0403409), while its gaps are usually too narrow, and its spin splittings have had only one test against measurement (Sakano et al., arXiv:1205.3005)."}, "notes": ["The bands, and so the gap, were made self-consistent with spin–orbit coupling, with no atom moved.", "The crystal has an inversion, which with time reversal keeps every level twofold, so no band's spins are split.", "Coordinates of k are in the reciprocal axes of the conventional cell.", "The remaining notes are on the crystal's structure and ground state.", "The gap in r²SCAN+rVV10 is typically 20 to 30% too narrow, by our tests."], "values": {"r²SCAN_gap_without_the_coupling_eV": 3.95, "r²SCAN_gap_with_the_coupling_eV": 3.95, "valence_top_at": "zone-boundary point k = (0.5, 0, 0.5)", "conduction_bottom_at": "zone-boundary point k = (0.5, 0, 0.5)", "valence_spin_splitting_meV": 0, "valence_spin_splitting_coefficient_α_eV_Å": 0, "conduction_spin_splitting_meV": 0, "conduction_spin_splitting_coefficient_α_eV_Å": 0}, "structure": {"cell": {"a": 6.518, "b": 8.926, "c": 13.06, "alpha": 75.16, "beta": 81.02, "gamma": 68.21}, "sites": [["Cd", "2i", 0.2316, 0.4733, 0.2798], ["Cd", "2i", 0.2362, 0.9959, 0.2104], ["C", "2i", 0.2355, 0.642, 0.0382], ["C", "2i", 0.2417, 0.4796, 0.0364], ["C", "2i", 0.2603, 0.9807, 0.4533], ["C", "2i", 0.2649, 0.8175, 0.4552], ["O", "2i", 0.1465, 0.4175, 0.6959], ["O", "2i", 0.1464, 0.9507, 0.7475], ["O", "2i", 0.3687, 0.1153, 0.812], ["O", "2i", 0.3789, 0.6167, 0.7525], ["N", "2i", 0.2204, 0.6863, 0.13], ["N", "2i", 0.2239, 0.3714, 0.1262], ["N", "2i", 0.2248, 0.8395, 0.1013], ["N", "2i", 0.2369, 0.2378, 0.0945], ["N", "2i", 0.2407, 0.8852, 0.9976], ["N", "2i", 0.2477, 0.1987, 0.4951], ["N", "2i", 0.2479, 0.7627, 0.9553], ["N", "2i", 0.249, 0.0456, 0.5362], ["N", "2i", 0.2557, 0.5755, 0.5], ["N", "2i", 0.2569, 0.2241, 0.3916], ["N", "2i", 0.2622, 0.2637, 0.9905], ["N", "2i", 0.2584, 0.6978, 0.5398], ["N", "2i", 0.266, 0.4158, 0.9514], ["N", "2i", 0.2608, 0.6196, 0.3966], ["N", "2i", 0.2642, 0.0895, 0.362], ["N", "2i", 0.2668, 0.7722, 0.3651], ["H", "2i", 0.1875, 0.9786, 0.67], ["H", "2i", 0.1994, 0.4282, 0.6209], ["H", "2i", 0.228, 0.3051, 0.7341], ["H", "2i", 0.2296, 0.8327, 0.7724], ["H", "2i", 0.315, 0.6276, 0.6864], ["H", "2i", 0.2901, 0.0453, 0.8019], ["H", "2i", 0.3269, 0.5397, 0.8087], ["H", "2i", 0.3243, 0.1335, 0.8847]], "relaxed_in": "r²SCAN+rVV10", "starting_structure": "a measured one from the Crystallography Open Database"}, "ground_state": {"method": "r²SCAN+rVV10", "program": "dft", "energy_above_hull_meV_per_atom": 214, "magnetic_order": "none"}, "notes_on_the_results": {"notes": ["Without the coupling, neither edge is a threefold level that lies clear of the other bands, so no split-off energy is given."]}, "run_times": {"this_property": ["r²SCAN single point, 2 runs (68 atoms): 10 s (18 k-points) and 26 s (72 k-points) on 16 vCPUs (AMD EPYC).", "r²SCAN single point with band energies, 2 runs (68 atoms, 18 k-points): 31 s (bands at 46 k-points) and 34 s (bands at 70 k-points) on 16 vCPUs (AMD EPYC).", "r²SCAN+SOC single point with band energies (68 atoms, 18 k-points, with a search for the band edges over many further k-points): 46 s on 16 vCPUs (AMD EPYC).", "Together these used 39 vCPU-minutes."]}}